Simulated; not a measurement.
{"subject": "A step of wet etching: the Sn–O bond of Sn(OH)₃–OSn(OH)₃, attacked in water by HF, with 6 further water molecules", "context": "The cluster is a free molecule that stands for one site of SnO₂, with no lattice to hold it. A metal starts with at most four neighbours here, fewer than it has in many solids, and so may react far more easily than its film. Its levels include its uptake of water, which is taken to be fast, so they aren't like for like with a nonmetal's. It can take up only the case's own few waters, which it shares with any second metal, so it may still have too few. The etchant is met in dilute HF. Clusters and etchants are crossed systematically, so this needn't be a workable etch, and one step's rate isn't a film's etch rate.", "cluster_smiles": "[OH][Sn]([OH])([OH])[O:2][Sn:1]([OH])([OH])[OH]", "etchant_smiles": "[FH:3]", "numbered_atoms": "1 is the centre, 2 leaves it, and 3 or an atom like it attacks. Protons on N, O, S and halogens are free to move, so the names are of the starting forms.", "total_charge": 0, "method": {"search": "A learned potential (OrbMol-v2), with a correction for the solvent that we fitted to DFT, searched at random for the complexes, intermediates and saddles, with protons passing directly or by way of the other molecules. It kept only paths on which the named etchant breaks the named bond, though a water may bind the centre too, and which leave the cluster's other bonds whole. So an attack by another of the molecules, on another bond or on a capping group may be faster. It also left out structures with a further bridge to a metal, which can be much lower. Most of that search ran on a quicker network that we taught to copy the potential, which then refined the lowest. A second search tried more of the waters on each metal, and other ways of sharing them and their protons, at the minima and saddles of the likelier paths, and a third did so again at those that then seemed to decide the barrier. DFT converged those that seemed clearly lower, and ωB97M-V chose among them. B3LYP-D4 binds each of a metal's ligands about 10 kJ/mol more weakly than ωB97M-V. That, and its liking for H₃O⁺, were then allowed for in choosing those forms, the paths and the side wells. All structures are closed shells, so no path by way of radicals, or of the solid's own electrons and holes, was searched.", "structures_and_vibrations": "B3LYP-D4 in PySCF, in a C-PCM continuum of water with SMD's radii (but at least 2 Å for metals), then converged the lowest candidates, followed each saddle downhill to both its ends by relaxations in short steps, and gave the vibrations, by differences of its forces. Its basis is def2-SVP on H to F, and def2-TZVP on heavier atoms without the main groups' f functions, with diffuse functions on N, chalcogens and halogens. Every structure, vibration and energy here is from DFT or beyond. ", "energies": "Final energies are single points by PySCF, in the def2-TZVPD basis with density fitting, in SMD's continuum of water at 25 °C, with SMD18's radii for Br and I and at least 2 Å for each metal. Elements past Kr have def2's scalar-relativistic core potentials, and there is no other relativity, no spin–orbit coupling and no counterpoise correction. The second continuum is C-PCM, with 1.2 times the van der Waals radii (1.32 Å for H, and at least 2.4 Å for metals) and no surface tensions. The values in a vacuum are on the same structures. There most ions with two or more negative charges don't bind their last electrons, which only the basis holds in. CCSD(T) is a composite estimate of its basis limit in a vacuum, with ωB97M-V's solvation energy added: Hartree–Fock in quadruple zeta, MP2's correlation extrapolated from triple and quadruple zeta (both by PySCF), and Psi4's DLPNO-CCSD(T) less its local MP2 in triple zeta, with its normal cut-offs, but for a tight one on pairs and looser ones on triples. The bases are jun-cc-pV(n+d)Z for H, B to F and Al to Cl, cc-pwCVnZ for the d block, and aug-cc-pwCVnZ less its highest diffuse shell for the heavier p block, with core potentials from Cu on. The d block's outer cores and the heavier p block's d shells are correlated, and other cores are frozen. On 14 small reactions of ours, the local approximation was 0.014 eV (0.6% of their mean size) from canonical CCSD(T) on average, and at most 0.04 eV (3%), and bound every complex a little too weakly.", "charges_and_bond_orders": "Charges, Wiberg's bond orders (both in intrinsic atomic orbitals) and frontier levels are ωB97M-V's in SMD. Atoms are numbered by their lines in that point's own structure, and angles are in degrees.", "free_energies": "A free energy adds to each method's energy the zero-point and thermal terms of a rigid rotor and harmonic oscillator, with Grimme's free-rotor entropy for soft modes, at 1 mol/L. Each state is the lowest arrangement that was found for it, with no symmetry number or entropy of conformers, so values are for one bond. Changes of conformer and of hydrogen bonds, the moves of protons away from an intermediate's centre or within the reactants' and products' complexes, and a metal's uptake of water are all taken to be fast.", "barriers_and_rates": "The barrier is the largest rise in free energy along the path, from the separate reactants, their complex, or any intermediate that is reached before that rise's top. B3LYP-D4, with estimated thermal terms, judges which minima off the path are so reached. But where such a minimum seemed deep enough to raise the barrier, and its way in lay within about 30 kJ/mol of that top, ωB97M-V at 25 °C settles it for all methods. Every method's barrier is along the path that is lowest by ωB97M-V, which needn't be its own lowest. Rates are Eyring's, with no tunnelling or recrossing. The continuum is that of pure water at 25 °C at every temperature, which is a rough stand-in for a hot or concentrated bath, and its own entropy is counted in the energy. Bringing molecules together costs a gas's entropy here, so a barrier from the separate reactants probably grows too fast with temperature, by roughly 15 kJ/mol in 100 K, and these rates give no reliable activation energy."}, "known_errors": "These calculations missed their check against measurements, in every method. On 31 measured rates of molecules in water, ωB97M-V's barriers are 13 kJ/mol (17%) off on average, which is over a hundredfold in rate. It orders 49 of 53 clearly different pairs of molecules' rates rightly, but its differences are about as far off as the measured ones are large. Against 19 etch rates of Si, Ge and their compounds, each taken as one site's barrier, it's 27 kJ/mol (30%) off, and orders only 16 of 21 clear pairs rightly, so it doesn't predict selectivities. Its 22 activation energies are 30 kJ/mol (51%) too low on average. No molecule tested an oxidation, fluoride's attack on Si, or any bond of Si or Ge but Si–O, and nothing tested HfO₂, ZrO₂, a low-k film or any III–V compound but AlN. For metals, ωB97M-V's barriers are 15 kJ/mol (29%) too low on average for eight exchanges on dissolved Al and Ga. Against nine etch rates of metals' oxides they are 44 (54%) too low, and order only 8 of 14 clear pairs rightly. In our own tests, three new searches in place of the one, with an earlier and less thorough way of following them up, moved 102 barriers by 4 kJ/mol (6%) on average, 13 of them by over 10, and by at most 26. Converging and vibrating the structures again in a triple-zeta basis on every atom moved 21 smaller cases' barriers by 1.2 kJ/mol (1.4%) on average, and by at most 4. The forces leave out the grid's response. Adding it, on a finer grid, moved 34 structures' free energies by 0.3 kJ/mol on average (0.4% of a typical barrier), and by at most 3.", "separate_reactants": {"about": "The zero of every level is the cluster alone at 1 mol/L, and the etchant together with its waters at 1 mol/L, each in the continuum. Its metal has taken up no more water there, so the other levels include any that it then binds.", "cluster": {"centre": "Sn6", "centre's_charge": 2.04, "centre's_neighbours": [{"atoms": "Sn6–O5", "group": "O(Sn), which leaves", "length_ang": 1.967, "bond_order": 0.71, "charge": -1.03, "hydrogen_bonds_accepted": 0}, {"atoms": "Sn6–O7", "group": "OH", "length_ang": 1.975, "bond_order": 0.72, "charge": -0.91, "hydrogen_bonds_accepted": 0, "angle_from_the_leaving_atom": 105}, {"atoms": "Sn6–O8", "group": "OH", "length_ang": 1.995, "bond_order": 0.66, "charge": -0.9, "hydrogen_bonds_accepted": 1, "angle_from_the_leaving_atom": 103}, {"atoms": "Sn6–O9", "group": "OH", "length_ang": 1.979, "bond_order": 0.71, "charge": -0.91, "hydrogen_bonds_accepted": 0, "angle_from_the_leaving_atom": 114}], "highest_filled_eV": -11.376, "lowest_empty_eV": -0.592}, "etchant_with_its_waters": {"molecules": "HF + 6 H₂O", "highest_filled_eV": -11.589}}, "mechanism": "binding first: the metal takes a new group, beside its waters or in place of one, and the bond breaks afterwards", "lowest_path_found": [{"point": "the reactants' complex", "molecules": "Sn₂H₁₅O₁₁⁺ + F⁻ + 2 H₂O", "free_energy_at_25_C_kJ_per_mol": {"ωB97M-V": -117.9, "PBE0-D3(BJ)": -95.6, "r²SCAN-D4": -131.4, "LC-ωPBE-D3(BJ)": -113.7, "ωB97M-V in C-PCM": -124.0}, "energy_without_thermal_terms_by_ωB97M-V_kJ_per_mol": -210.4, "centre": "Sn6", "centre's_charge": 1.96, "centre's_neighbours": [{"atoms": "Sn6–O5", "group": "OH(Sn), which leaves", "length_ang": 2.1, "bond_order": 0.43, "charge": -0.86, "hydrogen_bonds_accepted": 0}, {"atoms": "Sn6–O7", "group": "OH", "length_ang": 2.025, "bond_order": 0.6, "charge": -0.96, "hydrogen_bonds_accepted": 0, "angle_from_the_leaving_atom": 92}, {"atoms": "Sn6–O9", "group": "OH₂", "length_ang": 2.216, "bond_order": 0.33, "charge": -0.73, "hydrogen_bonds_accepted": 0, "angle_from_the_leaving_atom": 82}, {"atoms": "Sn6–O11", "group": "OH₂", "length_ang": 2.194, "bond_order": 0.34, "charge": -0.73, "hydrogen_bonds_accepted": 0, "angle_from_the_leaving_atom": 87}, {"atoms": "Sn6–O12", "group": "OH", "length_ang": 2.037, "bond_order": 0.57, "charge": -0.91, "hydrogen_bonds_accepted": 1, "angle_from_the_leaving_atom": 87}, {"atoms": "Sn6–O14", "group": "OH", "length_ang": 2.025, "bond_order": 0.61, "charge": -0.96, "hydrogen_bonds_accepted": 0, "angle_from_the_leaving_atom": 167}]}, {"point": "saddle 1", "what": "Between the two ends of its descents, Sn6–F10 forms, H21 moves from O15 to O12 and H24 moves from F10 to O4.", "unstable_mode_per_cm": "48i", "that_mode_mostly_changes": ["Sn6–F10"], "free_energy_at_25_C_kJ_per_mol": {"ωB97M-V": -76.5, "PBE0-D3(BJ)": -56.6, "r²SCAN-D4": -85.9, "LC-ωPBE-D3(BJ)": -70.8, "ωB97M-V in C-PCM": -84.3}, "energy_without_thermal_terms_by_ωB97M-V_kJ_per_mol": -161.7, "centre": "Sn6", "centre's_charge": 1.97, "centre's_neighbours": [{"atoms": "Sn6–O5", "group": "OH(Sn), which leaves", "length_ang": 2.122, "bond_order": 0.42, "charge": -0.86, "hydrogen_bonds_accepted": 0}, {"atoms": "Sn6–O7", "group": "OH", "length_ang": 2.029, "bond_order": 0.62, "charge": -0.96, "hydrogen_bonds_accepted": 0, "angle_from_the_leaving_atom": 169}, {"atoms": "Sn6–O9", "group": "OH", "length_ang": 2.003, "bond_order": 0.65, "charge": -0.94, "hydrogen_bonds_accepted": 0, "angle_from_the_leaving_atom": 94}, {"atoms": "Sn6–F10", "group": "FH", "length_ang": 3.197, "bond_order": 0.04, "charge": -0.59, "hydrogen_bonds_accepted": 0, "angle_from_the_leaving_atom": 91}, {"atoms": "Sn6–O12", "group": "OH", "length_ang": 2.036, "bond_order": 0.56, "charge": -0.87, "hydrogen_bonds_accepted": 1, "angle_from_the_leaving_atom": 84}, {"atoms": "Sn6–O14", "group": "OH", "length_ang": 2.02, "bond_order": 0.6, "charge": -0.89, "hydrogen_bonds_accepted": 1, "angle_from_the_leaving_atom": 84}], "other_changing_bonds": [{"atoms": "O4–H24", "length_ang": 1.38, "bond_order": 0.28}, {"atoms": "F10–H24", "length_ang": 1.024, "bond_order": 0.54}, {"atoms": "O12–H21", "length_ang": 1.509, "bond_order": 0.2}, {"atoms": "O15–H21", "length_ang": 1.035, "bond_order": 0.64}]}, {"point": "intermediate 1", "what": "an intermediate with the bond whole, and a new group other than water on the metal", "molecules": "Sn₂H₁₃O₁₀F + 3 H₂O", "free_energy_at_25_C_kJ_per_mol": {"ωB97M-V": -145.7, "PBE0-D3(BJ)": -120.4, "r²SCAN-D4": -156.4, "LC-ωPBE-D3(BJ)": -138.7, "ωB97M-V in C-PCM": -155.6}, "energy_without_thermal_terms_by_ωB97M-V_kJ_per_mol": -237.8, "centre": "Sn6", "centre's_charge": 1.99, "centre's_neighbours": [{"atoms": "Sn6–O5", "group": "OH(Sn), which leaves", "length_ang": 2.124, "bond_order": 0.4, "charge": -0.87, "hydrogen_bonds_accepted": 0}, {"atoms": "Sn6–O7", "group": "OH₂", "length_ang": 2.222, "bond_order": 0.33, "charge": -0.73, "hydrogen_bonds_accepted": 0, "angle_from_the_leaving_atom": 84}, {"atoms": "Sn6–O9", "group": "OH", "length_ang": 2.056, "bond_order": 0.52, "charge": -0.87, "hydrogen_bonds_accepted": 1, "angle_from_the_leaving_atom": 90}, {"atoms": "Sn6–F10", "group": "F", "length_ang": 2.017, "bond_order": 0.46, "charge": -0.69, "hydrogen_bonds_accepted": 0, "angle_from_the_leaving_atom": 171}, {"atoms": "Sn6–O12", "group": "OH", "length_ang": 2.044, "bond_order": 0.55, "charge": -0.91, "hydrogen_bonds_accepted": 1, "angle_from_the_leaving_atom": 91}, {"atoms": "Sn6–O14", "group": "OH", "length_ang": 2.026, "bond_order": 0.6, "charge": -0.96, "hydrogen_bonds_accepted": 0, "angle_from_the_leaving_atom": 91}]}, {"point": "saddle 2", "what": "Between the two ends of its descents, H27 moves from O13 to O5 and H28 moves from O8 to O13.", "unstable_mode_per_cm": "595i", "that_mode_mostly_changes": ["O13–H27", "O5–H27"], "free_energy_at_25_C_kJ_per_mol": {"ωB97M-V": -92.7, "PBE0-D3(BJ)": -76.0, "r²SCAN-D4": -115.3, "LC-ωPBE-D3(BJ)": -85.8, "ωB97M-V in C-PCM": -98.6}, "energy_without_thermal_terms_by_ωB97M-V_kJ_per_mol": -184.3, "note": "By ωB97M-V, with the thermal terms, it lies under a neighbouring minimum, and so is no barrier from that side.", "centre": "Sn6", "centre's_charge": 1.99, "centre's_neighbours": [{"atoms": "Sn6–O5", "group": "OH₂(Sn), which leaves", "length_ang": 2.225, "bond_order": 0.33, "charge": -0.75, "hydrogen_bonds_accepted": 0}, {"atoms": "Sn6–O7", "group": "OH₂", "length_ang": 2.178, "bond_order": 0.37, "charge": -0.74, "hydrogen_bonds_accepted": 0, "angle_from_the_leaving_atom": 81}, {"atoms": "Sn6–O9", "group": "OH", "length_ang": 2.049, "bond_order": 0.54, "charge": -0.87, "hydrogen_bonds_accepted": 1, "angle_from_the_leaving_atom": 91}, {"atoms": "Sn6–F10", "group": "F", "length_ang": 2.012, "bond_order": 0.47, "charge": -0.68, "hydrogen_bonds_accepted": 0, "angle_from_the_leaving_atom": 171}, {"atoms": "Sn6–O12", "group": "OH", "length_ang": 2.035, "bond_order": 0.58, "charge": -0.91, "hydrogen_bonds_accepted": 1, "angle_from_the_leaving_atom": 86}, {"atoms": "Sn6–O14", "group": "OH", "length_ang": 2.041, "bond_order": 0.57, "charge": -0.91, "hydrogen_bonds_accepted": 1, "angle_from_the_leaving_atom": 89}], "other_changing_bonds": [{"atoms": "Sn2–O5", "length_ang": 2.399, "bond_order": 0.24}, {"atoms": "O5–H27", "length_ang": 1.175, "bond_order": 0.46}, {"atoms": "O13–H27", "length_ang": 1.256, "bond_order": 0.38}]}, {"point": "intermediate 2", "what": "an intermediate with the bond whole, and a new group other than water on the metal", "molecules": "Sn₂H₁₃O₁₀F + 3 H₂O", "free_energy_at_25_C_kJ_per_mol": {"ωB97M-V": -92.6, "PBE0-D3(BJ)": -74.7, "r²SCAN-D4": -111.7, "LC-ωPBE-D3(BJ)": -84.8, "ωB97M-V in C-PCM": -96.0}, "energy_without_thermal_terms_by_ωB97M-V_kJ_per_mol": -187.4, "centre": "Sn6", "centre's_charge": 1.99, "centre's_neighbours": [{"atoms": "Sn6–O5", "group": "OH₂(Sn), which leaves", "length_ang": 2.516, "bond_order": 0.18, "charge": -0.71, "hydrogen_bonds_accepted": 0}, {"atoms": "Sn6–O7", "group": "OH", "length_ang": 2.055, "bond_order": 0.53, "charge": -0.86, "hydrogen_bonds_accepted": 1, "angle_from_the_leaving_atom": 83}, {"atoms": "Sn6–O9", "group": "OH", "length_ang": 2.051, "bond_order": 0.56, "charge": -0.91, "hydrogen_bonds_accepted": 1, "angle_from_the_leaving_atom": 85}, {"atoms": "Sn6–F10", "group": "F", "length_ang": 2.007, "bond_order": 0.47, "charge": -0.68, "hydrogen_bonds_accepted": 0, "angle_from_the_leaving_atom": 177}, {"atoms": "Sn6–O12", "group": "OH", "length_ang": 2.04, "bond_order": 0.57, "charge": -0.91, "hydrogen_bonds_accepted": 1, "angle_from_the_leaving_atom": 86}, {"atoms": "Sn6–O14", "group": "OH", "length_ang": 2.047, "bond_order": 0.54, "charge": -0.87, "hydrogen_bonds_accepted": 1, "angle_from_the_leaving_atom": 83}]}, {"point": "saddle 3", "what": "Between the two ends of its descents, Sn6–O5 breaks.", "unstable_mode_per_cm": "27i", "that_mode_mostly_changes": ["O5–Sn6"], "free_energy_at_25_C_kJ_per_mol": {"ωB97M-V": -89.1, "PBE0-D3(BJ)": -71.6, "r²SCAN-D4": -100.9, "LC-ωPBE-D3(BJ)": -83.6, "ωB97M-V in C-PCM": -103.5}, "energy_without_thermal_terms_by_ωB97M-V_kJ_per_mol": -179.3, "centre": "Sn6", "centre's_charge": 2.01, "centre's_neighbours": [{"atoms": "Sn6–O5", "group": "OH₂(Sn), which leaves", "length_ang": 3.367, "bond_order": 0, "charge": -0.72, "hydrogen_bonds_accepted": 0}, {"atoms": "Sn6–O7", "group": "OH", "length_ang": 2.026, "bond_order": 0.57, "charge": -0.86, "hydrogen_bonds_accepted": 1, "angle_from_the_leaving_atom": 65}, {"atoms": "Sn6–O9", "group": "OH", "length_ang": 2.001, "bond_order": 0.65, "charge": -0.95, "hydrogen_bonds_accepted": 0, "angle_from_the_leaving_atom": 170}, {"atoms": "Sn6–F10", "group": "F", "length_ang": 2.032, "bond_order": 0.45, "charge": -0.69, "hydrogen_bonds_accepted": 0, "angle_from_the_leaving_atom": 91}, {"atoms": "Sn6–O12", "group": "OH", "length_ang": 2.021, "bond_order": 0.6, "charge": -0.9, "hydrogen_bonds_accepted": 1, "angle_from_the_leaving_atom": 76}, {"atoms": "Sn6–O14", "group": "OH", "length_ang": 2.045, "bond_order": 0.54, "charge": -0.89, "hydrogen_bonds_accepted": 1, "angle_from_the_leaving_atom": 76}]}, {"point": "the products' complex", "molecules": "SnH₉O₆⁺ + SnH₆O₅F⁻ + 2 H₂O", "free_energy_at_25_C_kJ_per_mol": {"ωB97M-V": -120.8, "PBE0-D3(BJ)": -97.5, "r²SCAN-D4": -133.0, "LC-ωPBE-D3(BJ)": -115.5, "ωB97M-V in C-PCM": -126.5}, "energy_without_thermal_terms_by_ωB97M-V_kJ_per_mol": -205.1, "centre": "Sn6", "centre's_charge": 1.99, "centre's_neighbours": [{"atoms": "Sn6–O5", "group": "OH₂(Sn), which leaves", "length_ang": 3.883, "bond_order": 0, "charge": -0.73, "hydrogen_bonds_accepted": 0}, {"atoms": "Sn6–O7", "group": "OH", "length_ang": 2.05, "bond_order": 0.53, "charge": -0.88, "hydrogen_bonds_accepted": 1}, {"atoms": "Sn6–O9", "group": "OH", "length_ang": 2.028, "bond_order": 0.61, "charge": -0.96, "hydrogen_bonds_accepted": 0}, {"atoms": "Sn6–F10", "group": "F", "length_ang": 2.028, "bond_order": 0.45, "charge": -0.69, "hydrogen_bonds_accepted": 0}, {"atoms": "Sn6–O11", "group": "OH₂", "length_ang": 2.234, "bond_order": 0.31, "charge": -0.73, "hydrogen_bonds_accepted": 0}, {"atoms": "Sn6–O12", "group": "OH", "length_ang": 2.066, "bond_order": 0.51, "charge": -0.88, "hydrogen_bonds_accepted": 1}, {"atoms": "Sn6–O14", "group": "OH", "length_ang": 2.075, "bond_order": 0.48, "charge": -0.85, "hydrogen_bonds_accepted": 2}]}], "barrier": {"at_25_C_kJ_per_mol": {"ωB97M-V": 56.6, "PBE0-D3(BJ)": 48.8, "r²SCAN-D4": 55.5, "LC-ωPBE-D3(BJ)": 55.1, "ωB97M-V in C-PCM": 59.6}, "range_over_the_methods_kJ_per_mol": 10.8, "that_range_as_percent_of_ωB97M-V's_barrier": 19, "by_ωB97M-V_it_runs": "from intermediate 1 to saddle 3", "its_parts_by_ωB97M-V_kJ_per_mol": {"energy_in_a_vacuum": 15.1, "the_continuum": 43.3, "zero_point_energy": -2.1, "thermal_enthalpy": -1.6, "minus_T_times_entropy": 1.7}, "the_same_rise_by_the_structures'_B3LYP-D4_kJ_per_mol": 52.5}, "rates": [{"celsius": 25, "barrier_by_ωB97M-V_kJ_per_mol": 56.6, "log10_of_the_rate_per_second_with_1_mol_per_L_of_etchant": {"ωB97M-V": 2.9, "PBE0-D3(BJ)": 4.2, "r²SCAN-D4": 3.1, "LC-ωPBE-D3(BJ)": 3.1, "ωB97M-V in C-PCM": 2.4}}, {"celsius": 80, "barrier_by_ωB97M-V_kJ_per_mol": 57.1, "log10_of_the_rate_per_second_with_1_mol_per_L_of_etchant": {"ωB97M-V": 4.4, "PBE0-D3(BJ)": 5.6, "r²SCAN-D4": 4.6, "LC-ωPBE-D3(BJ)": 4.6, "ωB97M-V in C-PCM": 4.0}}], "another_path": {"mechanism": "binding first: the metal takes a new group, beside its waters or in place of one, and the bond breaks afterwards", "points": ["the reactants' complex", "saddle 1", "intermediate 1", {"point": "saddle 4", "what": "Between the two ends of its descents, Sn6–O5 breaks.", "unstable_mode_per_cm": "83i", "that_mode_mostly_changes": ["O5–Sn6"], "free_energy_at_25_C_kJ_per_mol": {"ωB97M-V": -87.4, "PBE0-D3(BJ)": -64.9, "r²SCAN-D4": -97.7, "LC-ωPBE-D3(BJ)": -79.3, "ωB97M-V in C-PCM": -97.0}, "energy_without_thermal_terms_by_ωB97M-V_kJ_per_mol": -182.5, "centre": "Sn6", "centre's_charge": 2.0, "centre's_neighbours": [{"atoms": "Sn6–O5", "group": "OH(Sn), which leaves", "length_ang": 3.116, "bond_order": 0.05, "charge": -0.9, "hydrogen_bonds_accepted": 1}, {"atoms": "Sn6–O7", "group": "OH", "length_ang": 2.0, "bond_order": 0.66, "charge": -0.94, "hydrogen_bonds_accepted": 0, "angle_from_the_leaving_atom": 175}, {"atoms": "Sn6–O9", "group": "OH", "length_ang": 2.051, "bond_order": 0.54, "charge": -0.89, "hydrogen_bonds_accepted": 1, "angle_from_the_leaving_atom": 88}, {"atoms": "Sn6–F10", "group": "F", "length_ang": 2.03, "bond_order": 0.45, "charge": -0.68, "hydrogen_bonds_accepted": 0, "angle_from_the_leaving_atom": 83}, {"atoms": "Sn6–O12", "group": "OH", "length_ang": 2.026, "bond_order": 0.58, "charge": -0.86, "hydrogen_bonds_accepted": 1, "angle_from_the_leaving_atom": 72}, {"atoms": "Sn6–O14", "group": "OH", "length_ang": 2.028, "bond_order": 0.58, "charge": -0.88, "hydrogen_bonds_accepted": 2, "angle_from_the_leaving_atom": 63}]}, "the products' complex"], "barrier_at_25_C_kJ_per_mol": {"ωB97M-V": 58.2, "PBE0-D3(BJ)": 55.5, "r²SCAN-D4": 58.7, "LC-ωPBE-D3(BJ)": 59.4, "ωB97M-V in C-PCM": 58.6}}, "net_reaction": {"about": "That bond's reaction with the neutral reagent, between separate molecules in the continuum with no explicit water, each at 1 mol/L but for water, which is pure. Against eight measured equilibria, ωB97M-V's net reactions are 28 kJ/mol (109%) too favourable for the four in which HF replaces a borate's OH, and 6 (47%) off on average for the rest. Against the NBS tables (Wagman et al., J. Phys. Chem. Ref. Data 11, Suppl. 2, 1982), ωB97M-V in SMD hydrates a lone HF 14 kJ/mol (43%) too weakly, and a water 4 kJ/mol (16%) too strongly, which by itself makes the side with HF too high.", "smiles": "F + [OH][Sn]([OH])([OH])[O][Sn]([OH])([OH])[OH] >> [OH][Sn]([OH])([OH])[F] + [OH][Sn]([OH])([OH])[OH]", "free_energy_at_25_C_kJ_per_mol": {"ωB97M-V": -36.4, "PBE0-D3(BJ)": -34.4, "r²SCAN-D4": -37.4, "LC-ωPBE-D3(BJ)": -36.9, "CCSD(T)": -28.8, "ωB97M-V in C-PCM": -29.8}, "energy_without_thermal_terms_by_ωB97M-V_kJ_per_mol": -13.9}, "other_saddles_or_held_points": {"about": "These are the structures' own B3LYP-D4 energies, with no thermal terms, above the reactants' complex. None is on the paths above.", "list": [{"between": ["intermediate 1", "an intermediate with the bond whole, and a new group other than water on the metal"], "is_a_saddle": true, "energy_kJ_per_mol": 26.3, "changing_bonds_ang": ["O–H 1.06", "O–H 1.33", "O–H 1.42", "O–H 1.16", "O–H 1.12", "O–H 1.28"]}, {"between": ["the reactants' complex", "an intermediate with the bond whole, and a new group other than water on the metal"], "is_a_saddle": true, "energy_kJ_per_mol": 58.6, "changing_bonds_ang": ["Sn–F 2.98"]}]}, "starts_in_the_search": 11091, "doubts": ["Some of these results are doubtful; see the notes after them."], "series": ["M(OH)₃–OM(OH)₃, in which what changes is the element M", "Sn(OH)₃ bound to a metal through O, in which what changes is the group that leaves", "Sn(OH)₃–OSn(OH)₃ with each etchant"], "structures_ang": {"the separate cluster": ["O -0.421 2.334 -2.634", "Sn 0.180 0.632 -1.827", "O -1.184 -0.805 -1.900", "O 1.748 0.266 -2.974", "O 0.705 0.895 0.064", "Sn 0.072 -0.106 1.635", "O -0.636 1.274 2.857", "O -1.339 -1.302 0.886", "O 1.493 -1.067 2.622", "H -1.204 2.687 -2.177", "H -1.347 -1.128 -0.982", "H 2.152 -0.593 -2.761", "H -0.697 0.946 3.771", "H -1.331 -2.187 1.290", "H 1.810 -1.846 2.132"], "the reactants' complex": ["O 0.139 -2.317 -1.069", "Sn 1.320 -0.648 -1.127", "O 0.371 0.200 -2.725", "O 2.643 1.107 -0.946", "O -0.042 0.468 0.017", "Sn -2.132 0.559 0.199", "O -2.084 2.558 0.515", "O 2.166 -1.191 0.808", "O -1.990 0.872 -1.990", "F 3.519 0.907 1.352", "O -2.149 -1.575 -0.312", "O -1.887 0.036 2.152", "O 1.120 1.778 2.028", "O -4.137 0.345 0.014", "O 0.274 -1.519 2.594", "O 2.818 -1.589 -2.090", "H 0.518 -3.026 -0.527", "H 0.489 -0.310 -3.542", "H -1.839 3.029 -0.297", "H 1.059 2.737 1.903", "H -0.541 -0.969 2.422", "H -2.682 0.415 -2.497", "H 1.436 -1.320 1.501", "H 2.185 1.956 -1.072", "H -2.701 -0.343 2.520", "H -2.796 -1.798 -1.001", "H 0.390 0.969 0.772", "H -1.084 0.587 -2.382", "H 3.531 -0.971 -2.313", "H -1.234 -1.952 -0.618", "H -4.565 1.212 0.090", "H -0.034 -2.438 2.607", "H 2.072 1.552 1.872", "H 3.083 1.137 -0.011", "H 2.764 -0.456 1.152"], "saddle 1": ["O 0.196 -2.323 -1.627", "Sn 0.793 -1.145 -0.086", "O 1.906 0.189 -1.376", "O 1.192 0.057 1.539", "O -0.865 0.068 -0.526", "Sn -2.261 1.094 0.700", "O -3.414 1.909 2.157", "O 2.430 -2.312 0.256", "O -3.570 1.349 -0.794", "F -0.362 0.727 3.246", "O 1.463 2.636 -0.617", "O -2.520 -0.733 1.560", "O -1.578 -0.828 -2.976", "O -0.871 2.560 0.691", "O -0.471 -2.207 1.334", "O 4.321 -0.917 -1.143", "H 0.911 -2.904 -1.930", "H 2.883 -0.028 -1.362", "H 1.680 0.854 1.278", "H -3.420 2.878 2.100", "H -1.345 -1.677 1.492", "H -3.240 1.036 -1.651", "H 2.673 -2.280 1.196", "H 0.293 0.428 2.518", "H -2.923 -0.661 2.441", "H 0.586 2.631 -0.142", "H -1.236 -0.156 -1.421", "H 1.778 1.166 -1.127", "H 4.951 -0.472 -0.555", "H 1.362 3.269 -1.344", "H -1.039 3.225 1.378", "H -0.724 -3.100 1.043", "H -0.946 -1.537 -2.693", "H -2.448 -1.254 -2.996", "H 3.814 -1.540 -0.561"], "intermediate 1": ["O -1.109 2.223 -1.435", "Sn 0.626 1.211 -1.085", "O 1.769 2.766 -1.681", "O 2.446 0.195 -0.419", "O -0.476 -0.363 -0.272", "Sn -0.201 -2.462 -0.100", "O 0.159 -2.377 -2.291", "O 0.658 1.942 0.996", "O 1.833 -2.190 0.026", "F 0.068 -4.455 -0.248", "O -2.420 0.389 1.414", "O -0.274 -2.352 1.939", "O 0.697 0.021 2.780", "O -2.172 -2.778 -0.448", "O 0.711 0.071 -2.788", "O -1.820 3.038 0.998", "H -0.965 2.922 -2.092", "H 2.709 2.528 -1.681", "H 2.258 -0.814 -0.211", "H 0.400 -1.417 -2.574", "H 2.860 0.584 0.369", "H 2.311 -2.780 -0.578", "H -0.158 2.470 1.193", "H -2.339 1.369 1.422", "H -1.183 -2.464 2.258", "H -2.167 0.107 2.306", "H 1.591 -0.160 3.105", "H 0.342 -0.861 2.473", "H -1.184 -0.060 0.366", "H -0.626 -2.630 -2.805", "H -2.647 -1.933 -0.459", "H 1.515 0.237 -3.306", "H 0.678 1.190 1.675", "H -2.183 3.926 1.134", "H -1.706 2.908 0.017"], "saddle 2": ["O -1.341 2.717 -1.252", "Sn 0.513 2.086 -0.767", "O 1.362 3.687 -1.667", "O 2.195 0.984 -0.377", "O -0.593 0.127 0.065", "Sn -0.125 -2.010 -0.339", "O 1.804 -1.401 0.470", "O 0.526 2.781 1.176", "O 0.665 -1.519 -2.164", "F 0.540 -3.900 -0.530", "O -3.035 0.223 -0.986", "O -0.768 -2.360 1.561", "O -0.477 0.736 2.406", "O -1.981 -2.244 -1.155", "O 0.543 0.945 -2.635", "O 1.126 -1.336 3.098", "H -1.987 1.990 -1.283", "H 2.325 3.681 -1.550", "H 2.750 1.458 0.262", "H 1.797 -1.376 1.460", "H 0.594 -0.084 -2.488", "H 1.587 -1.812 -2.250", "H -0.036 3.568 1.258", "H -2.846 -0.743 -1.135", "H -1.079 -3.275 1.645", "H -3.785 0.255 -0.373", "H -0.584 0.332 1.222", "H -0.028 1.608 2.173", "H -1.548 0.251 -0.213", "H 2.013 -0.445 0.155", "H -1.909 -2.532 -2.079", "H -0.240 1.117 -3.184", "H 0.190 0.149 2.837", "H 1.449 -1.766 3.903", "H 0.382 -1.892 2.737"], "intermediate 2": ["O -0.676 2.812 -0.240", "Sn 1.056 1.727 -0.190", "O 2.276 3.023 -1.141", "O 2.652 0.280 -0.210", "O -0.220 0.056 0.641", "Sn 0.038 -2.409 0.205", "O 2.020 -2.004 0.566", "O 1.665 2.115 1.689", "O -0.362 -2.636 2.203", "F 0.346 -4.357 -0.170", "O -0.368 -0.169 3.216", "O -1.958 -2.406 -0.213", "O -1.994 1.764 -2.307", "O 0.409 -1.777 -1.707", "O 0.486 0.747 -2.029", "O -2.667 0.170 -0.122", "H -0.468 3.760 -0.227", "H 2.030 3.108 -2.076", "H 2.414 -0.687 0.124", "H 2.229 -2.094 1.510", "H 0.448 -0.280 -1.928", "H 0.308 -3.199 2.623", "H 0.945 2.521 2.197", "H 0.469 0.032 3.663", "H -2.443 -2.864 0.493", "H -0.346 -1.149 3.035", "H -0.233 0.111 1.659", "H -1.647 2.375 -1.603", "H -1.201 0.215 0.356", "H 3.081 0.189 -1.078", "H -0.264 -2.130 -2.310", "H -0.416 1.041 -2.328", "H -2.354 2.318 -3.015", "H -2.653 0.604 -1.000", "H -2.602 -0.808 -0.284"], "saddle 3": ["O -0.605 3.017 -0.616", "Sn 0.942 1.793 -0.103", "O 2.412 2.754 -1.098", "O 2.453 0.275 0.220", "O -0.347 0.339 0.838", "Sn 0.071 -2.908 0.048", "O 1.669 -2.019 0.920", "O 1.258 2.526 1.771", "O 0.602 -4.729 -0.589", "F -0.477 -3.488 1.918", "O -2.704 -0.016 -0.140", "O -1.883 -2.566 -0.338", "O -2.031 1.563 -2.319", "O 0.614 -1.925 -1.660", "O 0.466 0.624 -1.866", "O 0.125 0.738 3.425", "H -1.020 3.406 0.171", "H 2.084 3.596 -1.451", "H 2.124 -0.667 0.498", "H 1.614 -2.079 1.888", "H 0.518 -0.397 -1.757", "H 0.392 -5.407 0.073", "H 2.173 2.830 1.876", "H -2.649 0.446 -1.005", "H -2.427 -3.026 0.324", "H -2.490 -0.969 -0.320", "H -0.349 0.381 1.835", "H -1.668 2.285 -1.736", "H -1.304 0.274 0.492", "H 3.075 0.161 -0.519", "H 0.140 -2.277 -2.430", "H -0.440 0.834 -2.215", "H -2.387 1.988 -3.113", "H 0.621 1.496 3.019", "H -0.573 1.144 3.961"], "the products' complex": ["O -1.014 3.747 0.419", "Sn 0.694 2.676 0.613", "O 1.851 3.790 -0.613", "O 2.322 1.249 0.790", "O -0.381 1.208 1.845", "Sn 0.525 -2.206 0.233", "O 0.844 -0.923 -1.334", "O 1.416 3.449 2.338", "O 0.057 -3.530 1.696", "F 1.877 -3.490 -0.566", "O -0.955 -3.248 -1.078", "O 1.947 -1.174 1.318", "O -2.371 0.387 -1.064", "O -1.078 -1.018 0.801", "O 0.069 1.471 -1.062", "O -2.163 -1.702 -2.820", "H -1.696 3.418 1.026", "H 1.610 3.646 -1.541", "H 2.133 0.243 1.023", "H 1.728 -1.043 -1.713", "H 0.477 0.526 -1.152", "H 0.671 -4.281 1.680", "H 0.843 4.169 2.644", "H -1.389 -2.666 -1.785", "H 1.898 -1.356 2.270", "H -0.587 -4.020 -1.539", "H 0.070 1.020 2.686", "H -2.022 -0.170 -0.315", "H -0.646 0.302 1.437", "H 2.926 1.257 0.029", "H -1.659 -1.490 1.418", "H -0.910 1.298 -1.099", "H -3.203 0.777 -0.757", "H -2.316 -0.882 -2.289", "H -1.567 -1.433 -3.537"], "saddle 4": ["O -1.292 2.869 -0.461", "Sn 0.157 1.464 -0.436", "O 1.325 2.483 -1.744", "O 1.832 0.059 -0.538", "O -0.581 0.258 1.015", "Sn -0.580 -2.776 0.306", "O -0.751 -4.730 -0.087", "O 1.299 2.364 1.208", "O -0.323 -2.240 -1.657", "F -0.702 -3.000 2.320", "O 3.404 3.246 -0.173", "O 1.346 -2.198 0.552", "O 1.255 0.349 2.975", "O -2.378 -1.840 0.350", "O -0.760 0.279 -1.991", "O -3.318 -0.033 -1.423", "H -2.038 2.603 0.100", "H 0.823 3.205 -2.156", "H 1.657 -0.859 -0.112", "H -0.926 -5.237 0.722", "H -0.518 -0.714 -1.901", "H -0.982 -2.670 -2.225", "H 1.447 1.721 1.959", "H 3.543 4.205 -0.147", "H 1.563 -2.119 1.496", "H 2.756 3.092 -0.909", "H 0.460 0.121 2.434", "H 0.917 0.569 3.856", "H -1.451 -0.125 0.794", "H 2.187 -0.091 -1.429", "H -2.856 -2.024 1.175", "H -1.761 0.269 -1.886", "H 2.181 2.715 0.896", "H -3.085 -0.749 -0.776", "H -3.851 -0.466 -2.107"]}, "notes_on_the_results": {"doubts": ["For saddle 3: the surface is so flat that the vibrations don't confirm it as a saddle."]}, "run_times": ["search by a learned potential (OrbMol-v2) plus a model of solvation (35 atoms): 1,070 s on 32 vCPUs (Intel Xeon).", "convergence of saddles, with the descents to their ends, by B3LYP-D4 in C-PCM water, in PySCF, 8 runs (35 atoms): 1,127 to 1,567 s each on 16 vCPUs (AMD EPYC).", "relaxation of the lowest candidates by B3LYP-D4 in C-PCM water, in PySCF, 7 runs (35 atoms): 96 to 1,315 s each on 16 vCPUs (AMD EPYC, Intel Xeon).", "search by a learned potential (OrbMol-v2) plus a model of solvation, 5 runs (15 to 35 atoms): 139 to 2,343 s each on 16 vCPUs (AMD EPYC, Intel Xeon).", "vibrations by B3LYP-D4 in C-PCM water, in PySCF, 9 runs (35 atoms): 1,477 to 2,947 s each on 32 vCPUs (AMD EPYC, Intel Xeon).", "def2-TZVPD single points in PySCF, in four functionals in SMD water, and in ωB97M-V also in C-PCM and a vacuum, 13 runs (35 atoms): 1,253 to 2,181 s each on 8 vCPUs (AMD EPYC, Intel Xeon).", "relaxation of the lowest candidates by B3LYP-D4 in C-PCM water, in PySCF (15 atoms): 288 s on 8 vCPUs (AMD EPYC).", "vibrations by B3LYP-D4 in C-PCM water, in PySCF, 2 runs (15 to 20 atoms): 254 to 299 s each on 16 vCPUs (AMD EPYC, Intel Xeon).", "relaxation of the lowest candidates by B3LYP-D4 in C-PCM water, in PySCF, 8 runs (2 to 20 atoms): 12 to 297 s each on 4 vCPUs (AMD EPYC, Intel Xeon).", "search by a learned potential (OrbMol-v2) plus a model of solvation, 3 runs (2 to 9 atoms): 11 to 213 s each on 4 vCPUs (AMD EPYC).", "vibrations by B3LYP-D4 in C-PCM water, in PySCF, 3 runs (2 to 9 atoms): 7 to 149 s each on 4 vCPUs (AMD EPYC, Intel Xeon).", "def2-TZVPD single points in PySCF, in four functionals in SMD water, and in ωB97M-V also in C-PCM and a vacuum, 5 runs (2 to 20 atoms): 11 to 378 s each on 4 vCPUs (AMD EPYC)."]}